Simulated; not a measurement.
{"material": "amorphous Zr₀.₈Hf₀.₂O₂ on InAs", "family": "amorphous insulators on silicon, germanium and other cubic channels", "design": {"channel": "InAs", "host": "Zr", "guest": "Hf", "share": 0.2, "nitrogen": 0}, "what": "one periodic stack of amorphous Zr₀.₈Hf₀.₂O₂ and InAs(001), with two interfaces", "formula": "Hf10In48Zr40As40O112", "method": "A stack is periodic, with two abrupt interfaces on InAs(001), and has no native oxide, interlayer, hydrogen or fixed charge. Both of the channel's faces end in In. The insulator has just enough extra anions to take the electrons of the faces' cut bonds. The insulator was melted and quenched between the faces by the learned potential PET-MAD, with every mass set to 25 u, under restraints that keep the channel whole, its back bonds free of anions, the anions apart and the film unpolarised. Then r²SCAN relaxed it for up to about eight steps at one k-point, with the channel's inner planes held, and lined up the two sides by the potentials at their atoms. The insulator's edges are medians over 6 cells of the glass alone, which PET-MAD quenched and r²SCAN relaxed. They are from PBE0 with 1/ε∞ of exact exchange, in one snapshot of PET-MAD's zero-point and 300 K vibrations. The channel's edges are HSE06's at r²SCAN's lattice, with the valence edge raised as spin–orbit coupling raises r²SCAN's. The code is our DFT code, but for the channel's lattice and spin–orbit shift and the glass's ε∞, which are VASP's.", "check_against_measurements": {"summary": "This method failed its check, against internal photoemission from one group on 12 channels and photoemission from seven groups on silicon. Between channels, a change in the insulator's conduction edge over the channel's valence edge was 0.68 eV off (root mean square), where 0.5 was allowed and predicting no change gives 0.70. A change of insulator was 0.69 eV off for electrons, against 0.64, and 0.87 for holes, against 0.92. Without silica, both were about twice as far off as predicting no change. Against internal photoemission, the conduction edges of insulators other than silica lay 0.5 eV too low on silicon, on average, and 0.5 eV too high on germanium. Barriers for holes were 0.7 eV too high on average, and Al₂O₃'s and HfO₂'s on silicon 0.9 to 2.3 eV too high. Nine of the alloy channels weren't compared, SiGe among them. The channel's gap, which the barrier for electrons subtracts, is unchecked, as are the density, the permittivity and the bonds.", "properties": {}}, "caveats": ["The potential feels no long-range field, and it sets where the ions near the interface end up, and so the interface's dipole. Melting eight pairs again in r²SCAN moved their mean barriers by up to 0.7 eV, and the standard errors leave that out.", "A stack has a gap if r²SCAN gives it over 0.3 eV at its one k-point. The others are averaged in, and the mean is unsound if they are the majority.", "By our own rule, a cell is partly crystallised if its cations' strongest Bragg peak is over half a perfect crystal's. Glassy ones have 0.15 to 0.4 of it, and some lie between.", "The hybrid's gaps of these glasses can miss those of real films by about 2 eV either way. Silica's is 9.9 eV against a measured 8.9 (Afanas'ev and Stesmans, 2000)."], "this_stack": {"electron_barrier_ev": 2.9, "hole_barrier_ev": 2.391, "r2scan_gap_at_one_k_point_ev": 1.221}, "mean_of_all_stacks": {"electron_barrier_ev": 2.753, "hole_barrier_ev": 2.535, "percent_with_a_gap": 100.0}, "partly_crystallised": false, "strongest_bragg_peak_of_the_cations": 0.258, "mean_atom_of_the_channel_faces": {"bonds_to_insulator_anions": 2.5, "bonds_to_insulator_cations": 0.125, "bonds_along_the_face": 0.0, "share_with_under_four_bonds": 0.062}, "largest_force_left_ev_angstrom": 0.107, "quench_ps": 13.8, "structure_from_learned_potential": {"lattice_angstrom": [[12.219, 0.0, 0.0], [0.0, 12.219, 0.0], [0.0, 0.0, 31.564]], "sites_fractional": [["In", 0.9828, 0.973, 0.4969], ["In", 0.2821, 0.2375, 0.4983], ["In", 0.0205, 0.5069, 0.4699], ["In", 0.2381, 0.7523, 0.4887], ["In", 0.4699, 0.9748, 0.4729], ["In", 0.7571, 0.273, 0.4764], ["In", 0.5236, 0.5245, 0.483], ["In", 0.7434, 0.7329, 0.5006], ["As", 0.1456, 0.3591, 0.4366], ["As", 0.3666, 0.1277, 0.4328], ["As", 0.1188, 0.8822, 0.4387], ["As", 0.3719, 0.6324, 0.4389], ["As", 0.6161, 0.3813, 0.4316], ["As", 0.8788, 0.1192, 0.4435], ["As", 0.6302, 0.8599, 0.4391], ["As", 0.8637, 0.6277, 0.4366], ["In", 0.0053, 0.2509, 0.389], ["In", 0.2432, 0.9984, 0.3864], ["In", 0.9963, 0.7496, 0.3889], ["In", 0.252, 0.4996, 0.3883], ["In", 0.496, 0.2473, 0.3852], ["In", 0.747, 0.9952, 0.3899], ["In", 0.5003, 0.75, 0.3876], ["In", 0.7516, 0.5034, 0.3854], ["As", 0.125, 0.125, 0.3387], ["As", 0.375, 0.375, 0.3387], ["As", 0.125, 0.625, 0.3387], ["As", 0.375, 0.875, 0.3387], ["As", 0.625, 0.125, 0.3387], ["As", 0.875, 0.375, 0.3387], ["As", 0.625, 0.625, 0.3387], ["As", 0.875, 0.875, 0.3387], ["In", 0.0, 0.0, 0.2903], ["In", 0.25, 0.25, 0.2903], ["In", 0.0, 0.5, 0.2903], ["In", 0.25, 0.75, 0.2903], ["In", 0.5, 0.0, 0.2903], ["In", 0.75, 0.25, 0.2903], ["In", 0.5, 0.5, 0.2903], ["In", 0.75, 0.75, 0.2903], ["As", 0.125, 0.375, 0.2419], ["As", 0.375, 0.125, 0.2419], ["As", 0.125, 0.875, 0.2419], ["As", 0.375, 0.625, 0.2419], ["As", 0.625, 0.375, 0.2419], ["As", 0.875, 0.125, 0.2419], ["As", 0.625, 0.875, 0.2419], ["As", 0.875, 0.625, 0.2419], ["In", 0.0, 0.25, 0.1936], ["In", 0.25, 0.0, 0.1936], ["In", 0.0, 0.75, 0.1936], ["In", 0.25, 0.5, 0.1936], ["In", 0.5, 0.25, 0.1936], ["In", 0.75, 0.0, 0.1936], ["In", 0.5, 0.75, 0.1936], ["In", 0.75, 0.5, 0.1936], ["As", 0.125, 0.125, 0.1452], ["As", 0.375, 0.375, 0.1452], ["As", 0.125, 0.625, 0.1452], ["As", 0.375, 0.875, 0.1452], ["As", 0.625, 0.125, 0.1452], ["As", 0.875, 0.375, 0.1452], ["As", 0.625, 0.625, 0.1452], ["As", 0.875, 0.875, 0.1452], ["In", 0.9914, 0.0077, 0.0958], ["In", 0.243, 0.2552, 0.096], ["In", 0.0046, 0.4961, 0.0936], ["In", 0.2463, 0.7539, 0.0958], ["In", 0.4972, 0.0014, 0.0971], ["In", 0.7516, 0.251, 0.0976], ["In", 0.5009, 0.504, 0.0966], ["In", 0.7508, 0.7508, 0.0946], ["As", 0.1315, 0.3744, 0.0408], ["As", 0.3642, 0.1222, 0.0488], ["As", 0.1149, 0.8814, 0.0486], ["As", 0.3785, 0.6312, 0.0489], ["As", 0.6332, 0.3803, 0.0502], ["As", 0.8735, 0.138, 0.0438], ["As", 0.6279, 0.8893, 0.0462], ["As", 0.8777, 0.6245, 0.0445], ["In", 0.0049, 0.2433, 0.9873], ["In", 0.2441, 0.996, 0.9965], ["In", 0.0151, 0.741, 0.9969], ["In", 0.2584, 0.5148, 0.9939], ["In", 0.4778, 0.2713, 0.01], ["In", 0.7142, 0.0499, 0.9982], ["In", 0.4933, 0.7719, 0.0015], ["In", 0.7794, 0.4731, 0.9976], ["O", 0.8425, 0.0262, 0.6007], ["O", 0.6001, 0.1732, 0.9754], ["O", 0.7806, 0.4653, 0.6985], ["Zr", 0.7176, 0.8683, 0.691], ["Zr", 0.5438, 0.5733, 0.5856], ["Zr", 0.2607, 0.4636, 0.7525], ["O", 0.1506, 0.4994, 0.939], ["O", 0.1431, 0.1309, 0.9641], ["O", 0.6952, 0.5126, 0.6035], ["O", 0.227, 0.563, 0.7003], ["Zr", 0.0249, 0.6905, 0.5546], ["Zr", 0.2271, 0.7222, 0.7251], ["O", 0.9059, 0.2785, 0.7259], ["Hf", 0.3551, 0.3991, 0.5798], ["O", 0.4692, 0.0164, 0.609], ["O", 0.348, 0.5679, 0.606], ["O", 0.7137, 0.5072, 0.8195], ["O", 0.2307, 0.0732, 0.7594], ["O", 0.0991, 0.148, 0.683], ["O", 0.5145, 0.3604, 0.9016], ["Zr", 0.3345, 0.7153, 0.6278], ["O", 0.9141, 0.4035, 0.6046], ["O", 0.0863, 0.5598, 0.5858], ["Zr", 0.0976, 0.0204, 0.7228], ["Hf", 0.7102, 0.0138, 0.8887], ["Zr", 0.6068, 0.06, 0.7466], ["O", 0.7245, 0.9401, 0.7532], ["O", 0.6326, 0.1739, 0.5904], ["Hf", 0.0632, 0.0235, 0.9163], ["O", 0.8353, 0.0645, 0.8536], ["O", 0.3776, 0.7316, 0.6891], ["O", 0.996, 0.7091, 0.8236], ["Zr", 0.6738, 0.2366, 0.8176], ["O", 0.2175, 0.3625, 0.5378], ["Zr", 0.0411, 0.552, 0.8011], ["O", 0.4896, 0.735, 0.5949], ["Zr", 0.2669, 0.8364, 0.8358], ["O", 0.5216, 0.3356, 0.6986], ["O", 0.427, 0.2823, 0.5324], ["O", 0.2039, 0.0499, 0.6202], ["O", 0.3513, 0.5974, 0.9319], ["O", 0.9587, 0.7347, 0.9369], ["O", 0.4095, 0.5639, 0.756], ["Zr", 0.4027, 0.2555, 0.7253], ["Zr", 0.9561, 0.9851, 0.8237], ["O", 0.6183, 0.5427, 0.7482], ["O", 0.5214, 0.0398, 0.5306], ["O", 0.9349, 0.1274, 0.9366], ["O", 0.0947, 0.6431, 0.499], ["O", 0.1567, 0.8086, 0.5456], ["Zr", 0.8103, 0.8751, 0.5818], ["Zr", 0.4808, 0.1618, 0.5713], ["O", 0.3879, 0.8642, 0.5182], ["O", 0.3237, 0.8734, 0.6046], ["O", 0.7007, 0.1903, 0.8887], ["Zr", 0.567, 0.7366, 0.8822], ["Zr", 0.2304, 0.2244, 0.9136], ["O", 0.7696, 0.7017, 0.7714], ["O", 0.186, 0.6129, 0.7763], ["Zr", 0.0032, 0.4534, 0.915], ["O", 0.8684, 0.6333, 0.5438], ["O", 0.6289, 0.0763, 0.8178], ["O", 0.7399, 0.7002, 0.8821], ["O", 0.5169, 0.9252, 0.784], ["O", 0.2114, 0.406, 0.6185], ["O", 0.445, 0.5045, 0.5399], ["Zr", 0.5132, 0.6447, 0.7151], ["Zr", 0.8175, 0.4765, 0.5619], ["O", 0.8998, 0.1882, 0.6451], ["Zr", 0.6202, 0.4224, 0.6613], ["O", 0.1597, 0.9007, 0.9428], ["O", 0.6083, 0.7772, 0.7233], ["O", 0.9461, 0.6127, 0.7502], ["O", 0.3757, 0.5016, 0.8383], ["O", 0.8665, 0.8047, 0.7004], ["O", 0.2474, 0.9263, 0.7035], ["O", 0.954, 0.7979, 0.6023], ["O", 0.0253, 0.9546, 0.6655], ["O", 0.9727, 0.4238, 0.5254], ["O", 0.1018, 0.4993, 0.8587], ["Zr", 0.5071, 0.5033, 0.9354], ["Hf", 0.5312, 0.1976, 0.9175], ["O", 0.9097, 0.4465, 0.7931], ["Zr", 0.2516, 0.5319, 0.8842], ["O", 0.0316, 0.1161, 0.8604], ["Zr", 0.1177, 0.5359, 0.6524], ["O", 0.1309, 0.9319, 0.8272], ["O", 0.5075, 0.4127, 0.6114], ["O", 0.6627, 0.8508, 0.5483], ["O", 0.9062, 0.5741, 0.884], ["Hf", 0.9056, 0.7476, 0.879], ["O", 0.635, 0.8829, 0.8565], ["O", 0.0767, 0.7824, 0.726], ["O", 0.6695, 0.2063, 0.7563], ["O", 0.4252, 0.4239, 0.9821], ["O", 0.983, 0.6197, 0.6609], ["O", 0.4645, 0.9732, 0.7016], ["O", 0.7458, 0.3658, 0.5276], ["O", 0.7533, 0.968, 0.9436], ["Zr", 0.2592, 0.765, 0.9411], ["Zr", 0.9747, 0.2919, 0.778], ["O", 0.5409, 0.6982, 0.9434], ["O", 0.2705, 0.345, 0.7031], ["O", 0.0456, 0.1331, 0.7822], ["O", 0.3046, 0.8123, 0.7747], ["O", 0.8414, 0.8532, 0.8202], ["O", 0.331, 0.997, 0.8217], ["O", 0.3343, 0.1495, 0.681], ["O", 0.8815, 0.848, 0.5207], ["Zr", 0.6677, 0.8224, 0.7936], ["O", 0.3565, 0.3394, 0.7789], ["Zr", 0.9241, 0.775, 0.7657], ["O", 0.1143, 0.4021, 0.7751], ["O", 0.8444, 0.2514, 0.8185], ["O", 0.6318, 0.6107, 0.5245], ["Zr", 0.7927, 0.5356, 0.7586], ["O", 0.2253, 0.7154, 0.8777], ["O", 0.4662, 0.1776, 0.8557], ["O", 0.276, 0.0851, 0.5306], ["O", 0.8456, 0.3774, 0.8904], ["O", 0.2981, 0.3759, 0.8965], ["O", 0.5665, 0.5663, 0.8756], ["O", 0.6836, 0.0401, 0.6823], ["O", 0.6797, 0.499, 0.9429], ["O", 0.715, 0.8353, 0.6307], ["O", 0.5592, 0.7019, 0.8144], ["O", 0.9754, 0.9419, 0.7608], ["Hf", 0.3959, 0.3288, 0.8436], ["Zr", 0.8898, 0.2165, 0.8838], ["Zr", 0.2134, 0.251, 0.6501], ["Zr", 0.5004, 0.8874, 0.5662], ["O", 0.2504, 0.2362, 0.8441], ["Zr", 0.213, 0.9676, 0.5639], ["O", 0.547, 0.0318, 0.9041], ["O", 0.0885, 0.2327, 0.6017], ["O", 0.4509, 0.1218, 0.7597], ["Zr", 0.4872, 0.0023, 0.8443], ["Hf", 0.1843, 0.0985, 0.8226], ["O", 0.9723, 0.9082, 0.8843], ["O", 0.4177, 0.8404, 0.8684], ["Zr", 0.3492, 0.9983, 0.6549], ["Zr", 0.5374, 0.5311, 0.8072], ["O", 0.2123, 0.07, 0.8902], ["O", 0.3768, 0.1997, 0.9421], ["Zr", 0.7401, 0.1386, 0.6346], ["O", 0.0495, 0.0157, 0.5587], ["O", 0.1786, 0.684, 0.9836], ["O", 0.1733, 0.7259, 0.6518], ["Zr", 0.0179, 0.0837, 0.6226], ["O", 0.0565, 0.2966, 0.909], ["O", 0.5544, 0.3595, 0.8162], ["O", 0.5506, 0.5823, 0.6602], ["O", 0.7265, 0.2987, 0.6509], ["Hf", 0.3628, 0.9691, 0.7527], ["Zr", 0.89, 0.3538, 0.6689], ["O", 0.3613, 0.8614, 0.9748], ["Hf", 0.7494, 0.5225, 0.8816], ["O", 0.0511, 0.3959, 0.6719], ["Zr", 0.0763, 0.3835, 0.5726], ["Hf", 0.0062, 0.7794, 0.6643], ["O", 0.9246, 0.4059, 0.9712], ["O", 0.3504, 0.2446, 0.6081]]}, "structure_after_r2scan": {"lattice_angstrom": [[12.219, 0.0, 0.0], [0.0, 12.219, 0.0], [0.0, 0.0, 31.564]], "sites_fractional": [["In", 0.9893, 0.9674, 0.498], ["In", 0.2907, 0.2313, 0.5002], ["In", 0.0228, 0.5018, 0.4704], ["In", 0.2422, 0.745, 0.4892], ["In", 0.473, 0.9701, 0.4745], ["In", 0.7583, 0.2645, 0.477], ["In", 0.5284, 0.5163, 0.4844], ["In", 0.7492, 0.7243, 0.502], ["As", 0.1484, 0.3551, 0.4371], ["As", 0.3689, 0.1227, 0.434], ["As", 0.1227, 0.8771, 0.4394], ["As", 0.3765, 0.6261, 0.4399], ["As", 0.6191, 0.3755, 0.432], ["As", 0.8823, 0.114, 0.444], ["As", 0.6327, 0.8562, 0.4401], ["As", 0.8661, 0.6232, 0.4374], ["In", 0.005, 0.2511, 0.3895], ["In", 0.2426, 0.9969, 0.3869], ["In", 0.996, 0.7483, 0.3895], ["In", 0.2513, 0.4983, 0.3888], ["In", 0.4948, 0.2454, 0.3856], ["In", 0.7457, 0.9939, 0.3907], ["In", 0.5005, 0.7496, 0.3885], ["In", 0.7509, 0.5019, 0.3859], ["As", 0.125, 0.125, 0.3387], ["As", 0.375, 0.375, 0.3387], ["As", 0.125, 0.625, 0.3387], ["As", 0.375, 0.875, 0.3387], ["As", 0.625, 0.125, 0.3387], ["As", 0.875, 0.375, 0.3387], ["As", 0.625, 0.625, 0.3387], ["As", 0.875, 0.875, 0.3387], ["In", 0.0, 0.0, 0.2903], ["In", 0.25, 0.25, 0.2903], ["In", 0.0, 0.5, 0.2903], ["In", 0.25, 0.75, 0.2903], ["In", 0.5, 0.0, 0.2903], ["In", 0.75, 0.25, 0.2903], ["In", 0.5, 0.5, 0.2903], ["In", 0.75, 0.75, 0.2903], ["As", 0.125, 0.375, 0.2419], ["As", 0.375, 0.125, 0.2419], ["As", 0.125, 0.875, 0.2419], ["As", 0.375, 0.625, 0.2419], ["As", 0.625, 0.375, 0.2419], ["As", 0.875, 0.125, 0.2419], ["As", 0.625, 0.875, 0.2419], ["As", 0.875, 0.625, 0.2419], ["In", 0.0, 0.25, 0.1936], ["In", 0.25, 0.0, 0.1936], ["In", 0.0, 0.75, 0.1936], ["In", 0.25, 0.5, 0.1936], ["In", 0.5, 0.25, 0.1936], ["In", 0.75, 0.0, 0.1936], ["In", 0.5, 0.75, 0.1936], ["In", 0.75, 0.5, 0.1936], ["As", 0.125, 0.125, 0.1452], ["As", 0.375, 0.375, 0.1452], ["As", 0.125, 0.625, 0.1452], ["As", 0.375, 0.875, 0.1452], ["As", 0.625, 0.125, 0.1452], ["As", 0.875, 0.375, 0.1452], ["As", 0.625, 0.625, 0.1452], ["As", 0.875, 0.875, 0.1452], ["In", 0.9946, 0.0043, 0.096], ["In", 0.2445, 0.2533, 0.0957], ["In", 0.0056, 0.4945, 0.0934], ["In", 0.2485, 0.7517, 0.0954], ["In", 0.4999, 0.9988, 0.0967], ["In", 0.7529, 0.2495, 0.0974], ["In", 0.503, 0.5017, 0.0963], ["In", 0.7529, 0.7483, 0.0945], ["As", 0.1318, 0.3713, 0.0408], ["As", 0.3659, 0.1182, 0.049], ["As", 0.1185, 0.88, 0.0483], ["As", 0.3794, 0.6272, 0.0485], ["As", 0.6341, 0.3769, 0.0496], ["As", 0.8747, 0.1326, 0.0447], ["As", 0.6304, 0.8853, 0.0458], ["As", 0.8781, 0.621, 0.0441], ["In", 0.0064, 0.2362, 0.9891], ["In", 0.2501, 0.992, 0.996], ["In", 0.0175, 0.7383, 0.9973], ["In", 0.2607, 0.5094, 0.9933], ["In", 0.4787, 0.2659, 0.0092], ["In", 0.7167, 0.0457, 0.9983], ["In", 0.4962, 0.7658, 0.0014], ["In", 0.7838, 0.4646, 0.9975], ["O", 0.8511, 0.0219, 0.5992], ["O", 0.6037, 0.1691, 0.976], ["O", 0.7872, 0.4559, 0.6993], ["Zr", 0.7234, 0.8648, 0.692], ["Zr", 0.5519, 0.5662, 0.5864], ["Zr", 0.2677, 0.4576, 0.7531], ["O", 0.1537, 0.4895, 0.9391], ["O", 0.1478, 0.1314, 0.9645], ["O", 0.703, 0.505, 0.6043], ["O", 0.2321, 0.5565, 0.7014], ["Zr", 0.0297, 0.6856, 0.5546], ["Zr", 0.2331, 0.7166, 0.7256], ["O", 0.9146, 0.2695, 0.7265], ["Hf", 0.3614, 0.3939, 0.5809], ["O", 0.4755, 0.0073, 0.6096], ["O", 0.3508, 0.5596, 0.6078], ["O", 0.7196, 0.5003, 0.8201], ["O", 0.2384, 0.0666, 0.7602], ["O", 0.1074, 0.1417, 0.6834], ["O", 0.5193, 0.3544, 0.9029], ["Zr", 0.3411, 0.7079, 0.6284], ["O", 0.921, 0.3941, 0.6049], ["O", 0.0906, 0.5548, 0.586], ["Zr", 0.1043, 0.0147, 0.7233], ["Hf", 0.7166, 0.0087, 0.8883], ["Zr", 0.6176, 0.0577, 0.7483], ["O", 0.732, 0.9338, 0.7541], ["O", 0.6347, 0.166, 0.592], ["Hf", 0.0679, 0.0172, 0.9169], ["O", 0.844, 0.0601, 0.8551], ["O", 0.3839, 0.7234, 0.6898], ["O", 0.0003, 0.7023, 0.824], ["Zr", 0.682, 0.2346, 0.8191], ["O", 0.224, 0.3557, 0.5385], ["Zr", 0.0466, 0.5462, 0.8005], ["O", 0.4954, 0.727, 0.5956], ["Zr", 0.2739, 0.8297, 0.8362], ["O", 0.5292, 0.328, 0.6986], ["O", 0.4362, 0.2784, 0.5332], ["O", 0.2101, 0.0405, 0.6204], ["O", 0.3522, 0.5911, 0.9332], ["O", 0.9605, 0.73, 0.9375], ["O", 0.4167, 0.5568, 0.7567], ["Zr", 0.4094, 0.249, 0.7252], ["Zr", 0.9634, 0.9798, 0.8243], ["O", 0.6247, 0.5377, 0.7489], ["O", 0.533, 0.0308, 0.5314], ["O", 0.9415, 0.1229, 0.9377], ["O", 0.0983, 0.6379, 0.499], ["O", 0.1627, 0.8021, 0.5461], ["Zr", 0.8176, 0.87, 0.5821], ["Zr", 0.4839, 0.1532, 0.5712], ["O", 0.3915, 0.86, 0.5201], ["O", 0.3291, 0.8656, 0.6058], ["O", 0.705, 0.1853, 0.889], ["Zr", 0.5713, 0.7313, 0.8824], ["Zr", 0.2368, 0.2184, 0.9146], ["O", 0.7756, 0.6956, 0.7722], ["O", 0.1933, 0.6069, 0.7772], ["Zr", 0.0058, 0.4483, 0.9145], ["O", 0.8737, 0.6266, 0.5444], ["O", 0.6374, 0.0726, 0.8189], ["O", 0.7432, 0.695, 0.8825], ["O", 0.5245, 0.9202, 0.7846], ["O", 0.2155, 0.3997, 0.619], ["O", 0.4482, 0.5011, 0.541], ["Zr", 0.5203, 0.6385, 0.7154], ["Zr", 0.8246, 0.4687, 0.5623], ["O", 0.907, 0.1794, 0.6461], ["Zr", 0.6289, 0.4147, 0.6615], ["O", 0.1627, 0.8959, 0.9446], ["O", 0.6156, 0.7709, 0.7238], ["O", 0.9517, 0.6071, 0.7505], ["O", 0.3791, 0.4951, 0.8385], ["O", 0.8713, 0.7986, 0.7006], ["O", 0.2528, 0.9188, 0.7045], ["O", 0.9593, 0.7913, 0.603], ["O", 0.0309, 0.9489, 0.6664], ["O", 0.979, 0.4186, 0.5259], ["O", 0.1054, 0.4977, 0.8592], ["Zr", 0.511, 0.4988, 0.936], ["Hf", 0.5382, 0.1919, 0.9175], ["O", 0.9163, 0.4397, 0.7929], ["Zr", 0.2553, 0.5263, 0.8842], ["O", 0.0401, 0.1072, 0.8612], ["Zr", 0.1241, 0.5312, 0.6527], ["O", 0.1381, 0.9251, 0.8283], ["O", 0.514, 0.4078, 0.6117], ["O", 0.6707, 0.84, 0.5484], ["O", 0.9088, 0.569, 0.8849], ["Hf", 0.9096, 0.7421, 0.879], ["O", 0.6405, 0.8776, 0.8568], ["O", 0.0816, 0.7746, 0.7268], ["O", 0.679, 0.2041, 0.7581], ["O", 0.4288, 0.4207, 0.9828], ["O", 0.9889, 0.6143, 0.6613], ["O", 0.4695, 0.964, 0.7016], ["O", 0.7519, 0.3594, 0.5279], ["O", 0.758, 0.9656, 0.9437], ["Zr", 0.2614, 0.7582, 0.9423], ["Zr", 0.983, 0.2852, 0.7785], ["O", 0.5438, 0.6902, 0.9437], ["O", 0.2772, 0.3385, 0.7037], ["O", 0.0529, 0.1258, 0.7832], ["O", 0.3118, 0.8059, 0.7751], ["O", 0.847, 0.8479, 0.8211], ["O", 0.3378, 0.9908, 0.8224], ["O", 0.3405, 0.142, 0.6816], ["O", 0.8904, 0.8407, 0.5216], ["Zr", 0.6733, 0.8161, 0.7941], ["O", 0.3636, 0.3324, 0.7793], ["Zr", 0.9293, 0.7694, 0.7661], ["O", 0.1216, 0.3961, 0.7761], ["O", 0.8537, 0.2461, 0.8198], ["O", 0.6375, 0.6015, 0.5257], ["Zr", 0.7985, 0.5289, 0.7587], ["O", 0.2313, 0.7107, 0.8787], ["O", 0.4719, 0.1718, 0.8561], ["O", 0.298, 0.0814, 0.5352], ["O", 0.846, 0.3727, 0.8912], ["O", 0.3021, 0.37, 0.8968], ["O", 0.5694, 0.5603, 0.876], ["O", 0.692, 0.0381, 0.6844], ["O", 0.6829, 0.4938, 0.9436], ["O", 0.7177, 0.8415, 0.6308], ["O", 0.5652, 0.6956, 0.8151], ["O", 0.9821, 0.9353, 0.7614], ["Hf", 0.4008, 0.3223, 0.844], ["Zr", 0.8984, 0.2133, 0.8845], ["Zr", 0.22, 0.2448, 0.6507], ["Zr", 0.5085, 0.8798, 0.567], ["O", 0.2577, 0.2283, 0.8451], ["Zr", 0.2242, 0.96, 0.564], ["O", 0.5533, 0.0263, 0.9046], ["O", 0.0952, 0.2262, 0.6024], ["O", 0.4599, 0.1152, 0.7593], ["Zr", 0.4939, 0.9967, 0.8447], ["Hf", 0.1919, 0.091, 0.8235], ["O", 0.9784, 0.9017, 0.8847], ["O", 0.4252, 0.8349, 0.8686], ["Zr", 0.3554, 0.9907, 0.6554], ["Zr", 0.5422, 0.525, 0.8075], ["O", 0.219, 0.0632, 0.8918], ["O", 0.3828, 0.1944, 0.9431], ["Zr", 0.7466, 0.1309, 0.6347], ["O", 0.0611, 0.0104, 0.5584], ["O", 0.1787, 0.6778, 0.9841], ["O", 0.1795, 0.7192, 0.653], ["Zr", 0.0261, 0.0767, 0.6226], ["O", 0.0549, 0.2925, 0.9045], ["O", 0.5604, 0.3544, 0.8176], ["O", 0.5591, 0.5753, 0.6609], ["O", 0.7343, 0.2909, 0.6507], ["Hf", 0.3703, 0.9624, 0.7529], ["Zr", 0.898, 0.3439, 0.6695], ["O", 0.3641, 0.8551, 0.9755], ["Hf", 0.7523, 0.5172, 0.8821], ["O", 0.0568, 0.392, 0.673], ["Zr", 0.0822, 0.3771, 0.5733], ["Hf", 0.0128, 0.7731, 0.665], ["O", 0.9293, 0.3974, 0.9717], ["O", 0.3563, 0.2391, 0.6089]]}, "definitions": "The barrier for holes is the channel's valence edge less the insulator's, and that for electrons is the insulator's conduction edge less the channel's. By our own rule, the glass's valence edge passes over one filled level for every 20 anions, which in oxides usually puts it 0.2 to 0.7 eV under the highest, and with nitrogen can put it further. Its conduction edge passes over up to as many empty levels that are spread over fewer than ten atoms.", "run_times": ["r²SCAN and HSE06 on the channel's crystal in our DFT code (8 atoms): 52 s on 16 vCPUs (AMD EPYC).", "melt, quench and vibrations of the glass with PET-MAD, 6 runs (105 atoms): 776 to 2,480 s each on 4 vCPUs (AMD EPYC, Intel Xeon).", "r²SCAN relaxation of the glass in our DFT code, 6 runs (105 atoms): 126 to 591 s each on 16 vCPUs (AMD EPYC, Intel Xeon).", "levels of the glass in our DFT code, once with HSE06 and twice with dielectric-dependent PBE0, 6 runs (105 atoms): 230 to 538 s each on 16 vCPUs (AMD EPYC, Intel Xeon).", "melt and quench of the insulator on the channel with PET-MAD, 10 runs (250 atoms): 624 to 1,853 s each on 16 vCPUs (AMD EPYC, Intel Xeon).", "r²SCAN relaxation of the stack in our DFT code, 10 runs (250 atoms): 372 to 615 s each on 16 vCPUs (AMD EPYC, Intel Xeon)."]}